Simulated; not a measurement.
{"material": "amorphous SiO₂/largely crystalline HfO₂ with an oxide layer of 75% Yb and 25% In", "family": "dipole layers between amorphous silica and largely crystalline hafnia", "design": {"dopant": "Yb", "codopant": "In", "share": 25}, "added_cations_1e14_per_cm2": {"In": 1.81, "Yb": 5.44}, "method": "Learned potentials made this structure. NEP89 quenched the two films, and PET-MAD relaxed them, and then, with every mass set to 25 u, melted the middle of the stack at 5000 K, held it at 3200 K for 4.5 ps, cooled it to 1400 K in 9 ps and then to 100 K, and relaxed it. r²SCAN in VASP at 420 eV (PAW, Γ point, dipole correction) then relaxed it for up to 12 steps, towards 0.12 eV/Å. Atoms tagged 0 stayed where the potentials put them, and those tagged 2 moved as one body. A threshold shift is the vacuum step of a blank, which is the same stack with a layer of HfO₂, less this stack's. The learned potential is poor for open 4f shells, so it melted Lu in place of Yb, and only the DFT relaxation tells the two apart. There Yb is trivalent, with its 4f electrons held in the core, so their levels are left out of the gap. Our DFT code has no PAW file of Eu, Gd or Yb with 4f in the core, so VASP calculated these cells. The undoped ones are our DFT code's.", "check_against_measurements": "This method missed its check: for six elements, differences between mean shifts were 0.32 V off, where 0.25 was allowed and predicting no change gives 0.44. That supports a large change's direction, and not its size. The other quantities are unchecked. No measured shift was compared for In. No measured shift was compared for Yb.", "limits": "There is no silicon channel, gate metal or fixed charge, and the layer was put at the interface by hand. The potentials have no explicit long-range electrostatics. PET-MAD's energies favour large dipoles more than r²SCAN's do, so it probably exaggerates differences between layers. The slab's free faces can set its gap. The melt's height is fixed by an assumed volume for each oxide, which the added thickness mostly repeats.", "note": "This is one small glass. Its step scatters from glass to glass by 0.6 to 1.2 V, depending on the layer, so only the mean of many is a prediction. A state's shares are of its weight inside VASP's PAW spheres, and another division would give other shares.", "zero_of_the_shifts": "The blank only adds HfO₂ to HfO₂, which should shift nothing, yet its vacuum step lies 0.26 ± 0.05 V from that of the stack with no layer, for an unknown cause. So the zero of these shifts is unsure by about that much, and those from the blank were mostly more negative than the measured ones. This layer's mean shift is negative from the blank and positive from the stack with no layer, so the calculation doesn't show which way it moves a threshold.", "threshold_shift_of_all_cells_V": {"mean": -0.165, "standard_error": 0.072, "cells": 125, "mean_from_the_stack_with_no_layer": 0.103}, "r2SCAN": {"vacuum_step_hafnia_less_silica_eV": -0.824, "slab_gap_eV": 3.397, "highest_filled_state_shares": {"O": 0.95, "Si": 0.0, "Hf": 0.05, "Yb": 0.0, "In": 0.0}, "lowest_empty_state_shares": {"O": 0.35, "Si": 0.0, "Hf": 0.16, "Yb": 0.07, "In": 0.42}, "threshold_shift_V": -0.202, "largest_force_left_eV_per_angstrom": 0.249, "dopants": {"In": {"effective_coordination_number": 4.63, "oxygen_bond_angstrom": 2.156, "share_of_its_oxygens_on_Si": 0.3, "share_of_its_oxygens_on_Hf": 0.6}, "Yb": {"effective_coordination_number": 4.92, "oxygen_bond_angstrom": 2.165, "share_of_its_oxygens_on_Si": 0.42, "share_of_its_oxygens_on_Hf": 0.54}}, "Si_O_Si_bridges": 43, "oxygens_on_one_Si": 10, "O_O_bonds": 0}, "structure_from_the_learned_potentials": {"cell_angstrom": [10.5, 10.5, 29.0], "elements": "O Si O Si O O O O O O Si O Si O O O O Si O Si O O O Si O O Si O O O O Si Si Si O O Si O Si O O O O O O O Si Si Si O Si O Si Si O Si O O O O Si O Si Si O O O O O O Si O O Hf O O O O O O O Hf O O Hf O O Hf Hf Hf Hf O O O O O Hf O O O O O Hf O Hf Hf Hf O Hf O Hf Hf O O O Hf O Hf Hf O O O O Hf O O O O O O Hf O O Hf O O Hf O O Hf Hf O O O Yb O O Yb Yb Yb O O O O In Yb O O Yb O O O O In", "tags": "10001100010110110101101110011001111100011100111000100111100001000000010011211212221112221112221121211221212112211211211221221222211222112112221111111111111111111111", "positions_angstrom": [[1.222, 3.887, 9.446], [8.499, 0.38, 6.387], [6.005, 5.307, 7.979], [9.253, 5.872, 6.922], [7.113, 2.163, 11.757], [7.306, 3.725, 9.478], [2.183, 1.842, 8.168], [8.112, 10.235, 7.83], [0.698, 2.908, 6.247], [6.368, 8.987, 9.405], [9.8, 2.844, 7.094], [9.79, 5.51, 10.293], [1.006, 2.282, 9.205], [5.594, 0.103, 7.36], [1.763, 6.058, 10.924], [7.531, 1.213, 14.431], [1.512, 9.627, 7.836], [6.894, 8.493, 10.854], [10.091, 1.973, 8.431], [9.385, 6.981, 9.767], [5.179, 3.884, 10.416], [7.318, 10.379, 5.375], [6.504, 0.979, 9.686], [5.568, 4.519, 14.593], [5.001, 0.538, 11.914], [7.854, 5.862, 6.089], [1.434, 7.113, 6.072], [10.012, 1.764, 13.01], [2.721, 8.283, 9.817], [1.994, 0.681, 5.807], [9.397, 4.352, 7.46], [1.562, 7.668, 10.781], [0.802, 2.319, 12.149], [0.717, 4.854, 10.642], [2.336, 9.957, 14.131], [5.834, 7.738, 11.809], [5.011, 2.874, 6.172], [5.503, 6.865, 5.872], [4.252, 7.87, 5.879], [8.146, 7.524, 10.634], [3.812, 7.881, 13.512], [0.969, 1.612, 10.676], [9.069, 6.907, 8.185], [4.816, 9.271, 5.164], [0.133, 7.97, 10.078], [5.371, 5.862, 13.7], [6.822, 3.676, 11.028], [2.5, 8.381, 8.228], [2.096, 2.129, 6.563], [8.59, 2.023, 6.364], [5.348, 7.419, 13.325], [5.71, 4.23, 5.591], [5.738, 3.947, 8.855], [2.299, 8.387, 13.665], [7.522, 4.503, 12.178], [6.436, 0.752, 11.294], [1.584, 8.369, 12.216], [1.685, 7.072, 7.692], [0.053, 6.23, 5.954], [9.991, 10.393, 6.081], [1.025, 9.971, 6.306], [5.191, 3.261, 13.707], [6.66, 10.376, 8.542], [6.28, 5.552, 6.378], [3.852, 8.416, 7.346], [5.303, 1.534, 5.29], [3.381, 3.003, 6.138], [5.571, 2.79, 7.716], [1.128, 8.597, 5.478], [0.528, 3.916, 11.954], [5.718, 0.02, 5.737], [2.946, 6.941, 5.387], [0.77, 2.486, 19.147], [7.88, 9.45, 18.403], [6.405, 9.302, 22.017], [7.335, 9.881, 11.709], [2.554, 8.381, 19.182], [6.402, 4.055, 22.018], [9.851, 9.356, 14.527], [8.155, 3.729, 23.829], [8.155, 8.98, 23.83], [4.653, 5.169, 22.311], [3.809, 6.143, 17.881], [8.316, 7.78, 19.496], [9.664, 1.446, 19.778], [9.904, 9.303, 22.013], [1.161, 1.287, 23.776], [8.153, 10.418, 22.303], [0.001, 7.971, 15.88], [2.744, 1.787, 19.623], [8.373, 4.976, 16.661], [9.907, 1.328, 21.822], [4.655, 1.287, 23.776], [2.901, 4.056, 22.018], [9.704, 0.01, 18.33], [9.531, 3.498, 15.843], [4.655, 10.417, 22.304], [4.598, 0.225, 20.236], [1.152, 3.727, 23.836], [6.639, 5.582, 17.8], [6.224, 8.124, 18.147], [6.404, 6.579, 21.827], [2.903, 7.833, 23.408], [8.138, 5.39, 20.218], [2.903, 2.58, 23.403], [4.664, 4.18, 18.079], [9.904, 2.582, 23.404], [9.896, 4.962, 18.037], [1.035, 9.513, 18.534], [1.149, 8.98, 23.83], [1.154, 5.168, 22.311], [9.847, 6.303, 19.547], [7.971, 0.075, 20.182], [2.906, 1.333, 21.816], [8.111, 2.567, 19.492], [3.109, 6.55, 19.719], [4.65, 3.727, 23.832], [6.523, 6.631, 19.65], [4.498, 9.281, 18.81], [9.907, 4.052, 22.017], [8.147, 1.29, 23.774], [1.236, 5.702, 20.114], [1.16, 6.54, 23.78], [1.153, 10.419, 22.303], [1.121, 9.534, 16.556], [2.908, 6.583, 21.824], [2.902, 9.307, 22.021], [9.903, 6.579, 21.826], [8.156, 6.539, 23.782], [8.961, 6.67, 15.881], [6.298, 1.69, 19.668], [6.402, 1.33, 21.818], [4.655, 8.977, 23.83], [6.405, 7.831, 23.408], [4.769, 4.797, 15.976], [6.103, 2.784, 17.698], [9.904, 7.835, 23.406], [4.794, 5.256, 20.054], [4.794, 7.793, 20.122], [6.402, 2.582, 23.401], [8.156, 5.169, 22.309], [4.654, 6.536, 23.786], [2.865, 0.319, 18.277], [4.548, 2.73, 19.731], [5.227, 7.071, 16.498], [1.118, 0.202, 20.221], [1.49, 7.434, 14.71], [3.027, 0.054, 16.154], [4.073, 1.581, 13.418], [7.772, 9.642, 14.313], [4.708, 0.936, 15.318], [4.121, 8.856, 16.83], [6.216, 8.136, 14.493], [7.754, 9.82, 16.413], [0.514, 0.642, 14.5], [8.256, 3.041, 13.647], [2.045, 1.985, 13.079], [6.176, 0.193, 18.273], [6.492, 1.227, 16.307], [1.443, 1.684, 15.974], [0.03, 7.755, 18.082], [7.151, 4.342, 15.061], [2.833, 3.32, 17.973], [0.751, 3.275, 17.172]]}, "structure_after_r2SCAN": {"cell_angstrom": [10.5, 10.5, 29.0], "elements": "O Si O Si O O O O O O Si O Si O O O O Si O Si O O O Si O O Si O O O O Si Si Si O O Si O Si O O O O O O O Si Si Si O Si O Si Si O Si O O O O Si O Si Si O O O O O O Si O O Hf O O O O O O O Hf O O Hf O O Hf Hf Hf Hf O O O O O Hf O O O O O Hf O Hf Hf Hf O Hf O Hf Hf O O O Hf O Hf Hf O O O O Hf O O O O O O Hf O O Hf O O Hf O O Hf Hf O O O Yb O O Yb Yb Yb O O O O In Yb O O Yb O O O O In", "tags": "10001100010110110101101110011001111100011100111000100111100001000000010011211212221112221112221121211221212112211211211221221222211222112112221111111111111111111111", "positions_angstrom": [[1.176, 3.897, 9.44], [8.499, 0.38, 6.387], [6.005, 5.307, 7.979], [9.253, 5.872, 6.922], [7.003, 2.239, 11.773], [7.287, 3.747, 9.512], [2.183, 1.842, 8.168], [8.112, 10.235, 7.83], [0.698, 2.908, 6.247], [6.323, 9.011, 9.399], [9.8, 2.844, 7.094], [9.726, 5.533, 10.301], [1.001, 2.286, 9.203], [5.594, 0.103, 7.36], [1.709, 6.064, 10.905], [7.354, 1.462, 14.357], [1.512, 9.627, 7.836], [6.834, 8.545, 10.863], [10.091, 1.973, 8.431], [9.323, 7.004, 9.777], [5.133, 3.925, 10.396], [7.318, 10.379, 5.375], [6.54, 1.012, 9.657], [5.312, 4.67, 14.568], [4.944, 0.575, 11.822], [7.854, 5.862, 6.089], [1.434, 7.113, 6.072], [9.871, 1.806, 12.945], [2.687, 8.282, 9.821], [1.994, 0.681, 5.807], [9.397, 4.352, 7.46], [1.504, 7.676, 10.768], [0.696, 2.325, 12.126], [0.652, 4.867, 10.632], [2.167, 9.999, 14.089], [5.707, 7.856, 11.795], [5.011, 2.874, 6.172], [5.503, 6.865, 5.872], [4.252, 7.87, 5.879], [8.07, 7.554, 10.633], [3.614, 7.814, 13.548], [0.931, 1.612, 10.665], [9.069, 6.907, 8.185], [4.816, 9.271, 5.164], [0.078, 7.986, 10.061], [5.496, 6.102, 13.808], [6.757, 3.742, 11.056], [2.5, 8.381, 8.228], [2.096, 2.129, 6.563], [8.59, 2.023, 6.364], [5.206, 7.599, 13.317], [5.71, 4.23, 5.591], [5.738, 3.947, 8.855], [2.123, 8.423, 13.674], [7.446, 4.6, 12.192], [6.398, 0.819, 11.258], [1.476, 8.377, 12.196], [1.685, 7.072, 7.692], [0.053, 6.23, 5.954], [9.991, 10.393, 6.081], [1.025, 9.971, 6.306], [4.815, 3.581, 13.526], [6.66, 10.376, 8.542], [6.28, 5.552, 6.378], [3.852, 8.416, 7.346], [5.303, 1.534, 5.29], [3.381, 3.003, 6.138], [5.571, 2.79, 7.716], [1.128, 8.597, 5.478], [0.438, 3.927, 11.935], [5.718, 0.02, 5.737], [2.946, 6.941, 5.387], [0.421, 2.754, 18.993], [7.505, 9.768, 18.288], [6.029, 9.653, 21.864], [7.289, 9.946, 11.695], [2.209, 8.698, 19.047], [6.027, 4.406, 21.865], [9.569, 9.409, 14.441], [7.78, 4.08, 23.676], [7.779, 9.331, 23.676], [4.277, 5.52, 22.158], [3.437, 6.433, 17.749], [7.973, 8.076, 19.311], [9.324, 1.724, 19.629], [9.528, 9.654, 21.86], [0.786, 1.638, 23.623], [7.778, 10.769, 22.15], [-0.261, 8.097, 15.83], [2.403, 2.071, 19.496], [8.019, 5.224, 16.598], [9.531, 1.679, 21.669], [4.28, 1.638, 23.623], [2.525, 4.407, 21.866], [9.362, 0.256, 18.219], [9.277, 3.802, 15.707], [4.279, 10.768, 22.151], [4.217, 0.559, 20.087], [0.776, 4.078, 23.683], [6.29, 5.903, 17.659], [5.861, 8.445, 18.03], [6.028, 6.93, 21.674], [2.528, 8.184, 23.255], [7.755, 5.723, 20.086], [2.527, 2.931, 23.25], [4.295, 4.474, 17.98], [9.528, 2.933, 23.251], [9.484, 5.253, 17.949], [0.709, 9.817, 18.374], [0.774, 9.331, 23.677], [0.778, 5.518, 22.158], [9.484, 6.608, 19.42], [7.605, 0.39, 20.047], [2.53, 1.684, 21.663], [7.77, 2.822, 19.28], [2.737, 6.88, 19.58], [4.274, 4.078, 23.679], [6.166, 6.949, 19.51], [4.143, 9.596, 18.678], [9.531, 4.403, 21.864], [7.771, 1.641, 23.62], [0.871, 6.029, 19.987], [0.784, 6.89, 23.627], [0.777, 10.77, 22.15], [0.793, 9.778, 16.396], [2.533, 6.934, 21.671], [2.526, 9.658, 21.868], [9.528, 6.93, 21.673], [7.78, 6.89, 23.629], [8.622, 6.874, 15.767], [5.938, 2.007, 19.524], [6.026, 1.68, 21.664], [4.279, 9.327, 23.676], [6.029, 8.182, 23.255], [4.432, 5.009, 15.886], [5.729, 3.102, 17.64], [9.528, 8.186, 23.252], [4.42, 5.589, 19.917], [4.427, 8.103, 19.98], [6.026, 2.932, 23.248], [7.78, 5.52, 22.156], [4.278, 6.887, 23.633], [2.517, 0.613, 18.133], [4.173, 3.048, 19.617], [4.864, 7.351, 16.377], [0.764, 0.496, 20.073], [1.253, 7.524, 14.72], [2.771, 0.356, 16.022], [3.987, 1.746, 13.256], [7.543, 9.887, 14.255], [4.497, 1.194, 15.208], [3.758, 9.129, 16.724], [5.932, 8.501, 14.447], [7.458, 10.166, 16.325], [0.279, 0.634, 14.471], [8.244, 3.238, 13.69], [1.938, 1.998, 13.047], [5.816, 0.522, 18.126], [6.258, 1.618, 16.189], [1.142, 1.897, 15.824], [-0.255, 8.013, 17.962], [6.819, 4.228, 15.133], [2.488, 3.59, 17.841], [0.469, 3.497, 16.995]]}, "run_times": ["melt and quench of 2 cells with the learned potential PET-MAD, 64 runs (164 atoms): 4,088 to 6,541 s each on 4 vCPUs (AMD EPYC).", "r²SCAN relaxation in VASP, 127 runs (164 atoms): 902 to 9,894 s each on 16 vCPUs (AMD EPYC, Intel Xeon).", "HSE06 single point in VASP, 4 runs (164 atoms): 1,234 to 2,274 s each on 16 vCPUs (AMD EPYC).", "r²SCAN relaxation in VASP, with no result as it passed its time limit: 24,004 s on 16 vCPUs (AMD EPYC)."]}